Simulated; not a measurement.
{"fragment": "cyclo[C(CH(CH3)2)CH2CH2C(CH3)CHCH]", "formula": "C10H16", "face": "Ru(10-15)", "about": "Part of a network of reactions for the thermal atomic layer deposition of Ru on itself. The slab was cut from the crystal at rev-vdW-DF2's lattice (a = 2.711, c = 4.276 Å), and is 7.2 Å thick, with its lowest 50% of atoms held. It has narrow (0001) terraces, between steps of both close-packed sorts. In rev-vdW-DF2's tests of this slab with Cl, CO and an adatom, a finer k-mesh than the energies' moved an energy of adsorption by up to 0.01 eV (0.6%), a wider cell (where the site was the same) by 0.01 eV (0.6%), and more held layers by 0.13 eV (7.0%), where the percentages are of those energies' mean size.", "method": "Plane-wave PAW DFT. rev-vdW-DF2 made the structures and vibrations, from starts that learned potentials proposed, and r²SCAN+rVV10, optB88-vdW and RPBE are single points on those structures. optB88-vdW is close kin to rev-vdW-DF2, so their agreement shows little, and RPBE has no dispersion, so it binds large fragments too weakly. A star marks what is adsorbed. Each fragment is alone in its cell on a clean face, where a film that grows is crowded and rough. Energies are electronic, with no zero-point energy unless they say so. The slab is Ru100, with its lowest 50 atoms held, in a cell of 1.69 nm² by 25 Å, with a dipole correction. Its k-mesh is 2×2 shifted for structures and 2×2 shifted for energies, which are extrapolated from a Gaussian smearing of 0.2 eV. Each energy had a search for lower electronic states. rev-vdW-DF2's also tested for a magnet, and the other methods have spin only where it found one. Free molecules and solids were relaxed in rev-vdW-DF2 too, in cells and meshes of their own, and each method has one cutoff for them and the slab. Atoms count as bonded within 1.22 times the sum of their covalent radii plus 0.1 Å, and hollows of different stacking aren't told apart. Wavenumbers are with the slab held still, so by the reduced mass the stretch of a bond to one of its atoms is too low, by up to about half where that atom is much the lighter.", "search": "The learned potential PET-MAD relaxed 112 starts, which were made by docking it at random sites. It then tried 96 changes to the lowest. Another learned potential relaxed 144 more starts. DFT relaxed 4 of the proposed structures.", "known_errors": ["Against 9 binding energies of H, O and small molecules on Ru, Rh and Ir, derived from measurements, the mean absolute error was 0.33 eV (29% of the mean size) in rev-vdW-DF2, 0.49 (43%) in r²SCAN+rVV10, 0.33 (29%) in optB88-vdW and 0.29 (25%) in RPBE. In rev-vdW-DF2, all of them were too strong. RPBE's error is mostly that of NH₃ and two alkanes, which it binds too weakly or not at all. In rev-vdW-DF2, 7 differences between them of over 0.2 eV (0.61 on average) were 25% off, and 100% had the right sign. So rev-vdW-DF2 missed our pass mark (0.2 eV and 25%, with differences under 50% off and 85% right in sign). Trends between faces are barely tested. No measured case had a halogen, a precursor or a large ligand, or was on Mo or a compound.", "A random 75 early fragments were searched again, about three times as hard and from another seed. In rev-vdW-DF2 that found a state over 0.1 eV lower (3% of a mean formation energy) in 6 of them, by at most 0.8 eV. The larger ones among them had had about 50 to 65 starts on PET-MAD, where later ones have 112."], "first_starts_that_became_something_else_on_PET-MAD": {"cyclo[C(CH(CH3)2)CH2CH2C(CH3)CCH]* + H*": 7, "cyclo[C(CH)(CH(CH3)2)CH2CH2C(CH3)CH]*": 2, "cyclo[C(CH(CH3)2)CCHC(CH3)CH2CH2]* + H*": 1}, "adsorption_energy_eV": {"reaction": "cyclo[C(CH(CH3)2)CH2CH2C(CH3)CHCH](g) → cyclo[C(CH(CH3)2)CH2CH2C(CH3)CHCH]*", "rev-vdW-DF2": -3.27, "r²SCAN+rVV10": -3.8, "optB88-vdW": -3.19, "RPBE": -1.09, "range": "2.71 eV, 96% of their mean size (0.61 eV without RPBE)", "signs": "agree"}, "formation_energy_eV": {"reaction": "10 CH4(g) → cyclo[C(CH(CH3)2)CH2CH2C(CH3)CHCH]* + 12 H2(g)", "rev-vdW-DF2": 5.4, "r²SCAN+rVV10": 6.03, "optB88-vdW": 5.44, "RPBE": 9.07, "range": "3.67 eV, 57% of their mean size (0.63 eV without RPBE)", "signs": "agree"}, "desorption": {"about": "Whole, by detailed balance with an ideal gas, assuming that every collision sticks with no barrier, on 15 sites a nm². It may react sooner. The adsorbate's atoms vibrate harmonically on a rigid slab, with imaginary modes and those under 50 cm⁻¹ raised to that, which understates the entropy of what is loosely bound.", "°C": [200, 300, 400], "rev-vdW-DF2_zero_point_change_on_adsorbing_eV": -0.08, "free_energy_of_adsorption_at_10_Pa_eV": {"rev-vdW-DF2": [-1.84, -1.53, -1.22], "r²SCAN+rVV10": [-2.37, -2.06, -1.75], "optB88-vdW": [-1.76, -1.45, -1.14], "RPBE": [0.34, 0.65, 0.96]}, "log10_rate_constant_per_s": {"rev-vdW-DF2": [-15.8, -9.7, -5.4], "r²SCAN+rVV10": [-21.4, -14.3, -9.3], "optB88-vdW": [-14.9, -8.9, -4.8], "RPBE": [7.4, 9.5, 10.9], "range": [28.8, 23.8, 20.2], "range_without_RPBE": [6.5, 5.4, 4.5]}}, "in_rev-vdW-DF2": {"bonded": "C to 1 Ru (×4); H to 1 Ru", "bonds_to_the_slab_Å": {"C5–Ru(s)": [2.18], "C6–Ru(s)": [2.23], "C8–Ru(s)": [2.19], "C10–Ru(s)": [2.24], "H18–Ru(s)": [1.95]}, "own_bonds_Å": {"C1–C5": 1.51, "C5–C6": 1.43, "C6–C8": 1.45, "C8–C10": 1.43, "C10–C11": 1.53, "C11–C13": 1.54, "C11–C17": 1.53, "C10–C21": 1.53, "C5–C24": 1.51, "C21–C24": 1.53}, "bader_charge_e": -0.26, "bader_charges_e": {"C1": -0.02, "C5": -0.09, "C6": -0.11, "C8": -0.13, "C10": -0.11, "C11": 0.09, "C13": 0.02, "C17": -0.05, "C21": 0.03, "C24": 0.05}, "work_function_eV": {"clean": 4.87, "with_it": 4.1}, "d_band_centre_of_the_bonded_atoms_when_clean_eV": -1.33, "largest_move_of_a_slab_atom_Å": 0.08, "wavenumbers_cm-1": "50 62 77 107 134 171 194 199 215 259 278 299 316 341 352 389 407 449 475 507 527 595 670 709 732 772 822 835 880 897 911 947 960 968 999 1007 1065 1066 1103 1113 1125 1149 1202 1226 1246 1266 1276 1292 1317 1323 1334 1354 1379 1386 1394 1405 1424 1438 1444 1448 1473 1531 2498 2561 2572 2855 2889 2901 2931 2935 2938 2940 2969 2981 3003 3008 3026 3040", "poses_and_their_eV_above_it_on_the_structures_mesh": [["C to 1 Ru (×4); H to 1 Ru", 0.0], ["C to 1 Ru (×4)", 0.02], ["C to 1 Ru (×4); H to 1 Ru", 0.1], ["C to 1 Ru (×5); H to 1 Ru (×2)", 0.11]], "structure_Å": "C1 0.00 0.00 2.37; H2 0.98 -0.32 1.90; H3 0.21 -0.13 3.45; H4 -0.80 -0.71 2.10; C5 -0.35 1.42 2.02; C6 -1.72 1.76 1.83; H7 -2.49 0.98 1.83; C8 -2.18 3.14 1.94; H9 -3.24 3.29 2.18; C10 -1.26 4.23 2.04; C11 -1.67 5.48 2.83; H12 -0.89 6.24 2.65; C13 -1.67 5.14 4.33; H14 -0.72 4.69 4.65; H15 -1.83 6.05 4.93; H16 -2.48 4.43 4.56; C17 -3.01 6.10 2.43; H18 -2.82 6.94 1.68; H19 -3.77 5.37 2.09; H20 -3.47 6.67 3.25; C21 0.23 3.91 2.16; H22 0.78 4.11 1.19; H23 0.71 4.64 2.84; C24 0.55 2.49 2.62; H25 1.61 2.26 2.40; H26 0.43 2.43 3.72; Ru(s) -0.68 1.56 -0.13; Ru(s) -1.92 3.96 -0.08; Ru(s) -3.25 6.36 -0.14"}, "run_times": ["a search for a fragment's poses with the learned potential PET-MAD (126 atoms): 1,184 s on 16 vCPUs (AMD EPYC).", "relaxations with a learned potential, and not DFT (126 atoms): 38 s on one shared H100.", "rev-vdW-DF2 relaxation of a slab, 5 runs (100 to 126 atoms): 60 to 1,385 s each on 16 vCPUs (AMD EPYC, Intel Xeon).", "rev-vdW-DF2 single point on a slab, with a search for lower electronic states, 3 runs (100 to 126 atoms): 44 to 2,146 s each on 16 vCPUs (AMD EPYC, Intel Xeon).", "r²SCAN+rVV10 single point on a slab, with a search for lower electronic states, 2 runs (100 to 126 atoms): 226 to 415 s each on 16 vCPUs (AMD EPYC).", "optB88-vdW single point on a slab, with a search for lower electronic states, 2 runs (100 to 126 atoms): 54 to 117 s each on 16 vCPUs (AMD EPYC, Intel Xeon).", "RPBE single point on a slab, with a search for lower electronic states, 2 runs (100 to 126 atoms): 59 to 70 s each on 16 vCPUs (AMD EPYC, Intel Xeon).", "rev-vdW-DF2 force constants of an adsorbate by finite differences in the DFT code, 5 runs (126 atoms): 1,061 to 5,592 s each on 16 vCPUs (AMD EPYC, Intel Xeon)."]}